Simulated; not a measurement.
{"material": "Fm-3m Al(111) on Fm-3m Pd(111)", "family": "joints between two conductors", "design": {"substrate": "Pd", "film": "Al", "fit": 1}, "method": "One abrupt interface between two stoichiometric slabs in vacuum, at 0 K, with the film strained to the substrate. Indices are on the axes of each space group's standard setting. Each crystal was relaxed beforehand in r²SCAN+rVV10 in VASP. The learned potential PET-MAD ranked its faces and endings, and with D3 chose the arrangement, and but for magnetic metals and some other magnets set the film's thinning and inner displacements and each slab's far face, which DFT holds as they are. r²SCAN+rVV10 in our DFT code (PAW, 480 eV, dipole correction) relaxed up to 6 Å on each side of the interface, and the same atoms of each slab alone, for up to three pairs of endings. The values are those of the pair with the highest work of separation less the cost of its two cuts, which is the potential's less what the bare slabs gain in DFT.", "check_against_measurements": {"summary": "The works were compared with published values for 30 pairs. The 6 pairs of solid elements, whose values rest on estimated surface energies, were 0.27 J/m² off (root mean square), but the 24 of a metal on a carbide, nitride or boride, mostly measured as liquid drops and then raised by 28% (the median by which the solid metals' calculated surface energies exceed their liquids' measured surface tensions), were 1.3 J/m² too high on average, and their differences hardly beat predicting none (1.15 against 1.26 J/m²). The work functions of 41 faces, nearly all of elements, were 0.31 eV off, and 0.11 eV too low on average. Works between other compounds, and the distance, are unchecked. About a fifth of the library was added after this comparison: most of its magnets, ordered alloys and semimetals, every crystal of over 24 atoms, and those with Pr, Nd or a noble gas.", "properties": {"work of separation": {"bar": "missed, with an error in a change of 1.18 J/m², against a bar of 0.45 and 1.44 for predicting no change", "least_change_taken_as_resolved": "1.45 J/m²"}, "contact potential": {"bar": "missed, with an error in a change of 0.41 eV, against a bar of 0.30 and 0.82 for predicting no change", "least_change_taken_as_resolved": "0.45 eV"}}}, "warnings": ["Nothing tests how far the two crystals would react in time, or whether this interface could be grown. Other faces, endings or oxygen contents can give very different values."], "substrate": {"formula": "Pd", "space_group": "Fm-3m", "lattice_lengths_A": [3.897, 3.897, 3.897], "face": "(111)", "cells_in_the_ending": 1, "outer_planes_before_relaxing": "Pd, Pd at 2.3 Å", "bare_work_function_eV": 5.31}, "film": {"formula": "Al", "space_group": "Fm-3m", "lattice_lengths_A": [3.978, 3.978, 3.978], "face": "(111)", "cells_in_the_ending": 1, "outer_planes_before_relaxing": "Al, Al at 2.3 Å", "note": "The lattice lengths are the unstrained crystal's, and the bare levels the strained film's.", "bare_work_function_eV": 4.03}, "fit": "1 cell of Al(111) on 1 of Pd(111), with [1-10] along [10-1], in 6.6 Å² and 12 atoms; the film is strained by −2.0% and −2.0% in the plane and +1.8% along its normal", "values": {"work_of_separation_J_per_m2": 5.15, "shortest_distance_across_A": 2.51, "contact_potential_eV": -1.28}, "standard_errors": {}, "definitions": {"work_of_separation_J_per_m2": "The energy to part the interface into two relaxed slabs, with the film still strained.", "shortest_distance_across_A": "The shortest distance between an atom of the substrate and one of the film.", "contact_potential_eV": "The film's work function less the substrate's, on the bare faces that join."}, "search": ["the learned potential PET-MAD, with D3's dispersion, relaxed 32 placings, and has a work of separation of 5.44 J/m² for this one"], "other_endings": [], "bonding": "shortest distance across 2.51 Å (Al–Pd, the film's atom first); contacts within 1.17 times their covalent radii and 0.7 Å of both atoms' shortest: Al–Pd 45.6 per nm² at 2.51 Å", "structure": {"cell_A": [[2.756, 0.0, 0.0], [-1.378, 2.387, 0.0], [0.0, 0.0, 38.4]], "symbols": "Pd Pd Pd Pd Pd Pd Al Al Al Al Al Al", "substrate_atoms": 6, "positions_from_the_learned_potential_A": [[1.38, 0.8, 6.8], [0.0, 1.59, 9.05], [-1.38, 2.39, 11.28], [1.38, 0.8, 13.51], [0.01, 1.6, 15.76], [0.0, 0.01, 18.05], [-0.0, 0.01, 31.6], [1.38, 0.81, 29.25], [-0.0, 1.61, 26.92], [-0.0, 0.02, 24.58], [1.38, 0.81, 22.27], [0.0, 1.6, 19.98]], "relaxed_positions_A": [[1.38, 0.8, 6.8], [0.0, 1.59, 9.05], [-1.38, 2.39, 11.28], [1.37, 0.8, 13.52], [-0.0, 1.6, 15.76], [0.0, 0.01, 18.07], [0.03, -0.01, 31.66], [1.41, 0.79, 29.31], [0.03, 1.59, 26.98], [0.03, -0.0, 24.64], [1.38, 0.81, 22.31], [0.0, 1.6, 20.01]], "largest_force_eV_per_A": 0.021}, "run_times": ["structure search with the learned potential PET-MAD and D3 (12 atoms): 75 s on 16 vCPUs (AMD EPYC).", "r²SCAN+rVV10 relaxation of a slab in our DFT code, 3 runs (6 to 12 atoms): 10 to 22 s each on 16 vCPUs (AMD EPYC).", "r²SCAN+rVV10 single point of a slab in our DFT code, 3 runs (6 to 12 atoms): 10 to 23 s each on 16 vCPUs (AMD EPYC, Intel Xeon)."]}